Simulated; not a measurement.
{"formula": "Hf2Zr6Fe", "space_group": "P-62m", "property": "Bader charges", "method": {"name": "r²SCAN, with Bader's analysis of the density", "program": "our DFT code", "known_error": "In our tests on over 100 crystals, our DFT code's and VASP's mean charges of an element differed by 0.01 e in the median, and by about 0.3 e at most, in perchlorates, where our DFT code's match a calculation with all the electrons."}, "notes": ["Sites are numbered by element in the order of the structure's list, and are given only where an element's atoms differ by 0.05 e or more.", "A Bader charge is not an oxidation state: in a salt it's usually smaller, and in an alloy it also counts how the atoms share the space.", "Our own script averages the atoms' charges, and gives any maximum of the density on a bond between two like atoms of a non-metal or metalloid to those atoms.", "Electrons between the atoms, as in an electride, count as an atom's unless the density has a maximum there.", "The values leave out spin–orbit coupling.", "The remaining notes are on the crystal's structure and ground state.", "r²SCAN puts the magnetic metals Cr, Fe and Co too low in energy beside many of their compounds, so one that has been made can seem unstable, most of all where that element is among its competing phases.", "r²SCAN can give a metal moments that are too large, or that the real one lacks, and can choose the wrong order."], "values": {"mean_charges_e": {"Hf": -1.07, "Zr": 0.71, "Fe": -2.1}, "charges_of_unlike_sites_e": {"Zr1": 0.92, "Zr2": 0.49}, "mean_basin_volumes_Å3": {"Hf": 29.1, "Zr": 19.3, "Fe": 22.3}}, "structure": {"cell": {"a": 8.299, "c": 3.295}, "sites": [["Hf", "2c", "1/3", "2/3", 0], ["Zr", "3f", 0.2454, 0, 0], ["Zr", "3g", 0.6139, 0, 0.5], ["Fe", "1b", 0, 0, 0.5]], "relaxed_in": "r²SCAN", "starting_structure": "a calculated one from the Alexandria database"}, "ground_state": {"method": "r²SCAN", "program": "our DFT code", "energy_above_hull_meV_per_atom": 100, "magnetic_order": "antiferromagnetic"}, "run_times": {"this_property": ["Our DFT code, r²SCAN single point with Bader charges (18 atoms, 270 k-points, spin-polarised): 2.5 min on 16 vCPUs (AMD EPYC)."]}}